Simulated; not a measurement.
{"formula": "AgSbS3", "space_group": "R-3", "property": "Bader charges", "method": {"name": "r²SCAN+rVV10, with Bader's analysis of the density", "program": "our DFT code", "known_error": "In our tests on over 100 crystals, our DFT code's and VASP's mean charges of an element differed by 0.01 e in the median, and by about 0.3 e at most, in perchlorates, where our DFT code's match a calculation with all the electrons."}, "notes": ["A Bader charge is not an oxidation state: in a salt it's usually smaller, and in an alloy it also counts how the atoms share the space.", "Our own script averages the atoms' charges, and gives any maximum of the density on a bond between two like atoms of a non-metal or metalloid to those atoms.", "The values leave out spin–orbit coupling.", "The remaining notes are on the crystal's structure and ground state.", "r²SCAN+rVV10 puts Cu's and Ag's filled d levels too high, so such a compound's gap is typically 0.6 to 1.1 eV too narrow, and can close."], "structure": {"cell": {"a": 6.477, "c": 18.053}, "sites": [["Ag", "6c", 0, 0, 0.0841], ["Sb", "6c", 0, 0, 0.3351], ["S", "18f", 0.0049, 0.3783, 0.9164]], "relaxed_in": "r²SCAN+rVV10", "starting_structure": "a calculated one from the Alexandria database"}, "values": {"mean_charges_e": {"Ag": 0.45, "Sb": 1.69, "S": -0.71}, "mean_basin_volumes_Å3": {"Ag": 20.2, "Sb": 15.4, "S": 24.6}}, "ground_state": {"method": "r²SCAN+rVV10", "program": "our DFT code", "energy_above_hull_meV_per_atom": 37, "magnetic_order": "none"}, "run_times": {"this_property": ["Our DFT code, r²SCAN+rVV10 single point with Bader charges (10 atoms, 200 k-points): 22 s on 4 vCPUs (AMD EPYC)."]}}